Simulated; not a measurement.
{"formula": "Bi2Ge3Se6", "space_group": "R3m", "property": "lattice thermal conductivity", "of": {"temperature_K": 300}, "method": {"name": "the phonons' Boltzmann equation with three-phonon, four-phonon and isotope scattering but none by electrons, and wave-like tunnelling between branches, on forces from r²SCAN+rVV10", "program": "The DFT code, phono3py 4.13 and FourPhonon 1.3, with our own scripts for the force constants", "known_error": "In our test on six metals, against the lattice's part in published calculations that have the electrons' scattering, three came within 15% and three were about 2 to 4 times too high, and four carbides and nitrides that we checked for their high values were 4 to 9 times too high."}, "notes": ["The crystal is taken as perfectly ordered, and any mixing of its elements on one kind of site, as in a solid solution, would usually lower the conductivity, and greatly if their masses differ widely.", "The conductivity is a mean over directions, for the perfect lattice as it is at 0 K, whether or not that survives to this temperature.", "The force constants were fitted to the forces in 128 randomly displaced supercells, without the long-range forces of Born charges, which need a gap.", "The strongest bonds set the cubic forces' share, which says little of a loosely held atom.", "The carriers' medians are weighted by the heat that each mode carries, and that of the free path needn't be the product of the other two. These medians follow whichever modes still carry the heat, so more scattering can raise them.", "Branches are counted from the lowest at each wavevector.", "The phonons' mesh has 729 wavevectors, and a listed mode's share of the heat is that of all its equivalent wavevectors together. The modes nearest Γ also stand for the longer waves that the mesh misses, so their shares, and those of the lowest frequencies, depend on the mesh.", "Tunnelling between branches is in the conductivity, and is left out of the shares of the heat and of the medians.", "The grains' walls are taken to scatter every phonon.", "An element's sites are numbered in the order in which the structure lists them.", "The heat capacity and the diffusivity too are the vibrations' alone.", "The supercells' electrons are smeared by 0.2 eV, which weakens any anomaly that comes from the Fermi surface.", "Wavevectors q are in the reciprocal axes of the conventional cell.", "The vibrations are calculated without spin–orbit coupling, which can shift them with such heavy atoms."], "caution": "Some of these results are doubtful; see the notes after them.", "structure": {"cell": {"a": 3.968, "c": 62.151}, "sites": [["Bi", "3a", 0, 0, 0], ["Bi", "3a", 0, 0, 0.2685], ["Ge", "3a", 0, 0, 0.4526], ["Ge", "3a", 0, 0, 0.5388], ["Ge", "3a", 0, 0, 0.7291], ["Se", "3a", 0, 0, 0.0832], ["Se", "3a", 0, 0, 0.1852], ["Se", "3a", 0, 0, 0.3606], ["Se", "3a", 0, 0, 0.6346], ["Se", "3a", 0, 0, 0.8063], ["Se", "3a", 0, 0, 0.9083]], "relaxed_in": "r²SCAN+rVV10", "starting_structure": "a calculated one from the Alexandria database"}, "values": {"conductivity_W_per_m_K": 1.6, "conductivity_by_axis_W_per_m_K": {"a": 2.2, "b": 2.2, "c": null}, "isotopically_pure_conductivity_W_per_m_K": 1.6, "conductivity_in_100_nm_grains_W_per_m_K": 1.4, "frequency_below_which_heat_is_carried_in_100_nm_grains_cm-1": {"50%": 53, "90%": 92}, "percent_of_heat_by_the_lowest_three_branches_in_100_nm_grains": 28, "lattice_thermal_diffusivity_mm2_per_s": 0.99, "isochoric_heat_capacity_MJ_per_m3_K": 1.57, "heat_carriers": {"median_free_path_nm": 6.8, "median_speed_km_per_s": 1.3, "median_lifetime_ps": 5.8, "percent_of_heat_capacity_that_carries_half_the_heat": 6.1}, "frequency_below_which_heat_is_carried_cm-1": {"50%": 50, "90%": 91}, "percent_of_heat_by_frequency_cm-1": {"0 to 20": 15, "20 to 40": 21, "40 to 60": 23, "60 to 80": 24, "80 to 100": 10, "100 to 120": 1, "120 to 140": 1, "over 140": 5}, "percent_of_heat_by_branch": {"1": 10, "2": 11, "3": 10, "4": 7, "5": 6, "6": 7, "7 to 33": 49}, "modes_that_carry_the_most_heat": [{"branch": 2, "at": "q = (0, 1/9, 2/3)", "equivalent_wavevectors": 6, "frequency_cm-1": 18, "speed_km_per_s": 1.6, "lifetime_ps": 26, "percent_of_heat": 1.2}, {"branch": 2, "at": "q = (0, 1/9, 1/3)", "equivalent_wavevectors": 6, "frequency_cm-1": 19, "speed_km_per_s": 1.6, "lifetime_ps": 22, "percent_of_heat": 1.2}, {"branch": 6, "at": "q = (1/9, 0, 1/3)", "equivalent_wavevectors": 6, "frequency_cm-1": 38, "speed_km_per_s": 2.4, "lifetime_ps": 9.9, "percent_of_heat": 1.2}, {"branch": 1, "at": "q = (0, 1/9, 1/3)", "equivalent_wavevectors": 6, "frequency_cm-1": 18, "speed_km_per_s": 1.8, "lifetime_ps": 18, "percent_of_heat": 1.1}, {"branch": 6, "at": "q = (1/9, 0, 0)", "equivalent_wavevectors": 6, "frequency_cm-1": 39, "speed_km_per_s": 2.3, "lifetime_ps": 9.1, "percent_of_heat": 1.0}, {"branch": 2, "at": "q = (0, 1/9, 1)", "equivalent_wavevectors": 6, "frequency_cm-1": 18, "speed_km_per_s": 1.6, "lifetime_ps": 28, "percent_of_heat": 1.0}, {"branch": 1, "at": "q = (1/9, 0, 0)", "equivalent_wavevectors": 6, "frequency_cm-1": 19, "speed_km_per_s": 1.8, "lifetime_ps": 15, "percent_of_heat": 1.0}, {"branch": 3, "at": "q = (0, 0, 1/3)", "equivalent_wavevectors": 2, "frequency_cm-1": 4, "speed_km_per_s": 2.3, "lifetime_ps": 290, "percent_of_heat": 1.0}], "heat_capacity_weighted_anharmonic_linewidth_percent_of_frequency": 2.8, "cubic_forces_at_classical_thermal_displacements_percent_of_harmonic": 20, "four_phonon_percent_of_heat_carrying_phonons_scattering": 8, "tunnelling_percent_of_conductivity": 11}, "ground_state": {"method": "r²SCAN+rVV10", "program": "dft", "energy_above_hull_meV_per_atom": 78, "magnetic_order": "none"}, "notes_on_the_results": {"notes": ["The lowest value by direction isn't settled, since much of it is tunnelling between modes, which this method overestimates across weakly bound layers or chains. So only the highest counts as a value.", "In r²SCAN+rVV10 the crystal has no gap, or one of under 0.1 eV. Heat that electrons carry, which is most of a good metal's, is left out, and so is their scattering of phonons. In our test, InAs, InSb and black phosphorus, whose calculated gaps are under 0.1 eV, came within 13% of their measured conductivities. Cu, TiC and θ-TaN came within 15% of the lattice's part in published calculations that have that scattering, but W was 4 times as high. Al was about 2 to 3.5 times as high as published even without it. TiN, HfN, TaC and NbC, which were checked for their high values, were 4 to 9 times as high as published lattice parts.", "The conductivity would be 9% higher without four-phonon scattering, and 6% lower in the relaxation-time approximation.", "Our own correction for the longest sound waves, which phono3py's mesh samples poorly, has taken 2% off the conductivity.", "Tunnelling isn't calculated again for the mean values without four-phonon scattering, with one isotope of each element and in grains, but is held at 0.17 W/(m K).", "By the fitted force constants, the lowest optical mode at Γ is 26 cm⁻¹, moving the atoms mostly perpendicular to c, with 41% of its kinetic energy on Se (23% on Se5), 34% on Ge (24% on Ge1) and 25% on Bi (19% on Bi2); and the lowest mode of the waves that double the cell, at q = (0, 0, 3/2), is 11 cm⁻¹, moving the atoms mostly perpendicular to c, with 52% of its kinetic energy on Bi (26% on Bi1 and 26% on Bi2), 37% on Se and 11% on Ge. Under 40 cm⁻¹ the fit can be off by tens of cm⁻¹, and can hide a weak instability.", "A separate calculation of its harmonic spectrum, by frozen waves, found no imaginary mode at its own wavevectors."]}, "run_times": {"this_property": ["Drawing of randomly displaced supercells: 1 s on 4 vCPUs (AMD EPYC).", "r²SCAN+rVV10 single point, 132 runs: from 26 s (33 atoms, 32 k-points) to 3.4 min (55 atoms, 28 k-points) on 16 vCPUs, summing to 2.4 h.", "phono3py and FourPhonon, phonon Boltzmann transport with three-phonon scattering and randomly sampled four-phonon processes, after a fit of force constants to given forces (11 atoms, 729 three-phonon q-points): 4.2 min on 16 vCPUs (Intel Xeon).", "Together these used 40 vCPU-hours."]}}